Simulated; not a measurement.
{"formula": "SbPSe3", "space_group": "Pnma", "property": "refractive index and optical absorption", "method": {"name": "r²SCAN+rVV10 by independent particles, moved to HSE06's gap, without excitons, local fields, phonons or spin–orbit coupling", "program": "dft", "known_error": "In our tests on 54 crystals with direct gaps over 1.2 eV, it missed the refractive index measured below the gap by 3% on average, while Abbe numbers were about a quarter too high, and absorption near the edge was often only half the measured."}, "notes": ["Local fields would lower the index and the absorption most for light polarised perpendicular to its chains. If p, d or f levels of Sb form a band edge, spin–orbit coupling mixes them, which can brighten a weak or forbidden transition, though not one that parity forbids, and can shrink the spread between polarisations.", "Coordinates of k are in the reciprocal axes of the conventional cell."], "caution": "The crystal's structure or ground state is in some doubt; see the notes after the results.", "structure": {"cell": {"a": 9.251, "b": 3.777, "c": 14.223}, "sites": [["Sb", "4c", 0.0451, 0.25, 0.1405], ["P", "4c", 0.1398, 0.25, 0.5438], ["Se", "4c", 0.0147, 0.25, 0.3935], ["Se", "4c", 0.1773, 0.25, 0.9774], ["Se", "4c", 0.2833, 0.25, 0.7119]], "relaxed_in": "r²SCAN+rVV10", "starting_structure": "a calculated one from the Alexandria database"}, "values": {"refractive_index_at_long_wavelengths": 4.3, "electronic_permittivity": 18.5, "refractive_index_at_589_nm": 5.05, "refractive_index_at_589_nm_by_polarisation": {"along a": 4.69, "along b": 5.89, "along c": 4.7}, "birefringence_at_long_wavelengths": 0.792, "birefringence_at_589_nm": 1.21, "abbe_number": null, "onset_of_direct_absorption_at_1_per_μm_eV": 1.06, "onset_above_band_gap_eV": 0.34, "onset_of_direct_absorption_at_10_per_μm_eV": 1.47, "direct_absorption_at_589_nm_per_μm": 48, "efficiency_of_an_ideal_solar_cell_0.5_μm_thick_by_direct_absorption_percent": 18.5}, "ground_state": {"method": "r²SCAN+rVV10", "program": "dft", "energy_above_hull_meV_per_atom": 92, "magnetic_order": "none"}, "notes_on_the_results": {"notes": ["Every transition is moved up by 0.29 eV, which makes the least direct gap 0.97 eV, as in HSE06. The band gap in HSE06 is 0.72 eV, and without phonons nothing is absorbed between the two.", "The transition across r²SCAN+rVV10's least direct gap, at a point near k = (0.46, 0, 0), is weak: its Kane energy 2|p|²/m is 0.12 eV, as a mean over polarisations (0.00 along a, 0.00 along b and 0.37 along c). The first transition at that point whose mean Kane energy is 1 eV or more lies 0.06 eV higher.", "Some polarisation reaches 1 per μm at 1.01 eV, and at 1.28 eV all of them do, a spread of 0.27 eV. By axis, it is first reached at 1.01 eV along a, 1.28 eV along b and 1.19 eV along c.", "Up to 8 eV, the mean ε₂, smoothed by 0.1 eV, has a peak of 24 at 3.3 eV.", "Light of 589 nm lies above the direct gap, so the index there is the real part of a complex one, which we haven't tested and which can change fast with the wavelength. The mean index doesn't rise from 656 nm to 486, where it is 5.29 and 4.57, so it has no Abbe number.", "Sunlight (AM1.5G) offers 59.4 mA/cm² above the band gap of 0.72 eV, of which a film 500 nm thick on a mirror, with no reflection at its front, absorbs 45.7 by direct transitions. With only the radiative loss of a perfect absorber with that gap, a film's efficiency would be 18.5%.", "The onsets share the error of HSE06's gap. In our tests on 27 semiconductors to which it gave under 1 eV, HSE06 missed the measured gap by 0.2 eV on average.", "The remaining notes are on the crystal's structure and ground state.", "In r²SCAN+rVV10, a gap as narrow as this crystal's is often half the real one, or less."]}, "run_times": {"this_property": ["HSE06 single point with band energies (20 atoms, 32 k-points, bands at 7 k-points): 77 s on 32 vCPUs (Intel Xeon).", "r²SCAN+rVV10 single point with independent-particle optics (20 atoms, 72 k-points, 227 bands, k·p interpolation between the k-points): 66 s on 16 vCPUs (Intel Xeon).", "r²SCAN+rVV10 single point with independent-particle optics (20 atoms, 72 k-points, 1 k-point for the optics, 30 empty bands): 26 s on 16 vCPUs (Intel Xeon).", "Together these used 66 vCPU-minutes."]}}